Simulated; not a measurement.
{"material": "amorphous SiO₂/largely crystalline HfO₂ with an oxide layer of 75% Ga and 25% W", "family": "dipole layers between amorphous silica and largely crystalline hafnia", "design": {"dopant": "W", "codopant": "Ga", "share": 75}, "added_cations_1e14_per_cm2": {"Ga": 5.44, "W": 1.81}, "method": "Learned potentials made this structure. NEP89 quenched the two films, and PET-MAD relaxed them, and then, with every mass set to 25 u, melted the middle of the stack at 5000 K, held it at 3200 K for 4.5 ps, cooled it to 1400 K in 9 ps and then to 100 K, and relaxed it. r²SCAN at 500 eV (PAW, Γ point, dipole correction) then relaxed it for up to 12 steps, towards 0.12 eV/Å. Atoms tagged 0 stayed where the potentials put them, and those tagged 2 moved as one body. The undoped stacks' and crystalline oxides' values were calculated beforehand in the DFT code, with the same PAW files. A threshold shift is the vacuum step of a blank, which is the same stack with a layer of HfO₂, less this stack's.", "check_against_measurements": "This method missed its check: for six elements, differences between mean shifts were 0.32 V off, where 0.25 was allowed and predicting no change gives 0.44. That supports a large change's direction, and not its size. The other quantities are unchecked. No measured shift was compared for Ga. No measured shift was compared for W.", "limits": "There is no silicon channel, gate metal or fixed charge, and the layer was put at the interface by hand. The potentials have no explicit long-range electrostatics. PET-MAD's energies favour large dipoles more than r²SCAN's do, so it probably exaggerates differences between layers. The slab's free faces can set its gap. The melt's height is fixed by an assumed volume for each oxide, which the added thickness mostly repeats.", "note": "This is one small glass. Its step scatters from glass to glass by 0.6 to 1.2 V, depending on the layer, so only the mean of many is a prediction. A state's shares are as the DFT code divides it among the atoms, and another division would give other shares.", "zero_of_the_shifts": "The blank only adds HfO₂ to HfO₂, which should shift nothing, yet its vacuum step lies 0.26 ± 0.05 V from that of the stack with no layer, for an unknown cause. So the zero of these shifts is unsure by about that much, and those from the blank were mostly more negative than the measured ones.", "threshold_shift_of_all_cells_V": {"mean": 0.185, "standard_error": 0.071, "cells": 127, "mean_from_the_stack_with_no_layer": 0.453}, "r2SCAN": {"vacuum_step_hafnia_less_silica_eV": -1.273, "slab_gap_eV": 3.168, "highest_filled_state_shares": {"O": 0.94, "Si": 0.0, "Hf": 0.01, "W": 0.0, "Ga": 0.04}, "lowest_empty_state_shares": {"O": 0.37, "Si": 0.0, "Hf": 0.09, "W": 0.53, "Ga": 0.01}, "threshold_shift_V": -0.116, "largest_force_left_eV_per_angstrom": 0.079, "dopants": {"Ga": {"effective_coordination_number": 4.27, "oxygen_bond_angstrom": 1.881, "share_of_its_oxygens_on_Si": 0.05, "share_of_its_oxygens_on_Hf": 0.82}, "W": {"effective_coordination_number": 4.85, "oxygen_bond_angstrom": 1.85, "share_of_its_oxygens_on_Si": 0.27, "share_of_its_oxygens_on_Hf": 0.45}}, "Si_O_Si_bridges": 45, "oxygens_on_one_Si": 6, "O_O_bonds": 0}, "structure_from_the_learned_potentials": {"cell_angstrom": [10.5, 10.5, 29.0], "elements": "O O O Si O O Si Si O O O O O O Si O O Si Si O O O Si O O Si Si Si Si O O O Si Si O O O O O O O O O Si O Si O O O O O O Si Si Si O Si O Si O Si O O Si O Si Si O O O O O O O Hf O O O Hf O O O Hf O O O O Hf Hf Hf O Hf Hf Hf O Hf Hf O Hf O Hf Hf O O O Hf Hf O O O O O Hf O O O Hf O O O Hf Hf O Hf O Hf Hf O O O O O O O O O Hf O O O O O O O W O O O O O Ga Ga O O O O Ga Ga O O O O Ga O Ga O W", "tags": "00101011101100111000011000001111010101111000110011001100011111110000110021212221121112122211212111211121221221111212221222212111111222112222121211111111111111111111111", "positions_angstrom": [[1.993, 1.491, 8.791], [4.124, 2.274, 7.394], [1.937, 8.899, 12.172], [9.264, 4.665, 5.87], [8.58, 9.051, 10.073], [5.684, 2.677, 5.363], [4.821, 9.778, 9.379], [4.439, 3.591, 11.043], [7.779, 1.019, 10.013], [8.797, 4.752, 7.424], [7.269, 6.717, 10.421], [0.894, 5.908, 9.842], [2.145, 7.383, 7.854], [10.11, 0.345, 8.546], [6.605, 5.274, 10.604], [10.337, 10.277, 11.801], [3.524, 3.403, 9.727], [0.971, 0.713, 7.784], [4.201, 2.12, 5.788], [4.209, 0.537, 5.426], [8.827, 8.846, 5.879], [3.196, 0.76, 11.814], [8.635, 10.416, 9.151], [0.707, 1.694, 6.501], [6.186, 9.282, 5.859], [2.077, 8.446, 6.621], [9.853, 7.606, 6.189], [4.667, 9.713, 6.247], [2.858, 1.819, 12.967], [4.542, 9.117, 12.457], [5.047, 5.12, 11.124], [6.638, 4.615, 9.101], [0.854, 7.152, 8.819], [8.95, 3.753, 11.234], [7.365, 2.613, 7.493], [2.007, 5.76, 12.335], [4.688, 10.034, 7.835], [3.445, 9.316, 10.074], [4.889, 6.218, 14.278], [0.765, 8.49, 9.817], [0.969, 1.756, 16.38], [10.065, 7.369, 7.816], [2.804, 2.816, 5.215], [7.881, 3.848, 8.411], [5.188, 0.729, 9.929], [6.39, 1.252, 10.84], [1.689, 9.894, 7.226], [1.978, 3.761, 7.492], [7.616, 4.555, 11.643], [7.076, 8.562, 12.252], [3.549, 8.567, 5.946], [7.71, 10.076, 7.883], [3.254, 9.639, 11.654], [0.643, 5.928, 11.49], [2.926, 2.761, 8.361], [8.186, 3.61, 5.196], [1.425, 3.113, 6.107], [5.99, 8.768, 9.791], [7.261, 8.291, 10.663], [8.916, 2.27, 11.936], [6.022, 9.602, 12.936], [10.227, 4.601, 11.733], [3.537, 3.296, 12.431], [0.482, 8.813, 11.401], [9.304, 6.249, 5.453], [7.235, 2.443, 5.871], [7.643, 9.903, 6.272], [7.726, 0.898, 5.58], [8.914, 3.487, 9.628], [10.396, 7.341, 11.912], [0.268, 4.088, 5.536], [0.856, 7.983, 5.638], [8.326, 4.852, 23.751], [9.432, 8.296, 20.16], [1.782, 3.1, 23.375], [2.522, 3.234, 17.628], [8.324, 1.353, 23.747], [0.311, 10.101, 21.99], [9.697, 8.35, 22.276], [4.197, 1.222, 20.116], [5.824, 2.748, 11.088], [0.309, 3.102, 21.988], [4.585, 9.837, 15.964], [10.417, 8.05, 16.241], [1.752, 4.857, 19.344], [3.034, 10.107, 21.792], [4.174, 8.241, 20.031], [1.783, 10.1, 23.377], [1.783, 6.599, 23.371], [7.034, 6.6, 23.379], [1.424, 9.906, 18.067], [5.367, 1.156, 18.487], [4.449, 8.352, 22.273], [2.757, 9.985, 19.653], [3.077, 8.352, 23.743], [8.04, 10.19, 19.632], [8.008, 6.597, 19.728], [6.613, 10.117, 18.09], [7.03, 3.1, 23.376], [9.306, 0.109, 14.173], [8.516, 3.13, 19.634], [1.973, 5.094, 16.969], [0.634, 1.351, 23.803], [9.396, 2.691, 17.793], [3.077, 4.85, 23.741], [9.697, 1.35, 22.276], [0.288, 1.105, 18.239], [5.886, 8.354, 23.804], [5.559, 3.099, 21.985], [4.155, 9.886, 18.175], [7.075, 1.611, 19.554], [9.581, 1.363, 20.107], [3.207, 5.375, 13.884], [3.035, 6.602, 21.787], [3.813, 5.826, 17.882], [5.561, 6.602, 21.989], [4.444, 1.35, 22.276], [0.636, 4.853, 23.801], [9.091, 6.839, 18.084], [8.285, 10.101, 21.792], [7.032, 10.101, 23.375], [9.695, 4.851, 22.276], [8.327, 8.35, 23.749], [2.954, 3.218, 19.616], [0.636, 8.348, 23.802], [2.793, 6.598, 19.665], [0.1, 8.323, 18.475], [7.061, 4.518, 19.221], [5.367, 8.049, 16.692], [2.829, 9.277, 15.48], [6.113, 6.617, 18.802], [8.283, 6.601, 21.793], [0.311, 6.6, 21.981], [5.885, 4.85, 23.8], [2.761, 3.982, 15.276], [1.6, 8.277, 19.989], [4.448, 4.85, 22.271], [5.883, 1.35, 23.802], [3.03, 3.096, 21.788], [3.076, 1.352, 23.751], [9.348, 4.901, 20.196], [8.281, 3.104, 21.791], [1.765, 1.457, 19.579], [5.563, 10.102, 21.983], [9.956, 1.298, 13.145], [5.95, 9.691, 14.525], [4.494, 1.332, 16.643], [2.196, 6.388, 15.28], [3.405, 1.399, 14.4], [4.867, 3.189, 18.534], [10.117, 3.081, 16.081], [1.702, 8.011, 15.959], [6.994, 8.476, 19.926], [7.85, 6.543, 15.289], [1.236, 1.892, 13.041], [6.423, 0.544, 12.287], [5.573, 8.474, 18.621], [6.091, 6.685, 15.565], [5.968, 4.942, 16.597], [1.676, 7.042, 17.8], [9.631, 2.677, 14.4], [10.489, 4.917, 16.354], [9.326, 6.518, 16.244], [4.224, 4.942, 20.172], [2.87, 2.206, 16.007], [9.433, 10.063, 18.192], [5.449, 4.941, 18.27]]}, "structure_after_r2SCAN": {"cell_angstrom": [10.5, 10.5, 29.0], "elements": "O O O Si O O Si Si O O O O O O Si O O Si Si O O O Si O O Si Si Si Si O O O Si Si O O O O O O O O O Si O Si O O O O O O Si Si Si O Si O Si O Si O O Si O Si Si O O O O O O O Hf O O O Hf O O O Hf O O O O Hf Hf Hf O Hf Hf Hf O Hf Hf O Hf O Hf Hf O O O Hf Hf O O O O O Hf O O O Hf O O O Hf Hf O Hf O Hf Hf O O O O O O O O O Hf O O O O O O O W O O O O O Ga Ga O O O O Ga Ga O O O O Ga O Ga O W", "tags": "00101011101100111000011000001111010101111000110011001100011111110000110021212221121112122211212111211121221221111212221222212111111222112222121211111111111111111111111", "positions_angstrom": [[1.993, 1.491, 8.791], [4.124, 2.274, 7.394], [2.111, 8.775, 12.15], [9.264, 4.665, 5.87], [8.646, 8.899, 9.916], [5.684, 2.677, 5.363], [4.969, 9.43, 9.283], [4.516, 3.465, 10.945], [7.919, 0.92, 10.06], [8.797, 4.752, 7.424], [7.468, 6.552, 10.674], [0.931, 5.867, 9.785], [2.145, 7.383, 7.854], [10.11, 0.345, 8.546], [6.712, 5.145, 10.704], [10.462, 10.113, 11.813], [3.518, 3.444, 9.695], [0.971, 0.713, 7.784], [4.201, 2.12, 5.788], [4.209, 0.537, 5.426], [8.827, 8.846, 5.879], [3.256, 0.625, 11.56], [8.685, 10.332, 9.128], [0.707, 1.694, 6.501], [6.186, 9.282, 5.859], [2.077, 8.446, 6.621], [9.853, 7.606, 6.189], [4.667, 9.713, 6.247], [2.995, 1.592, 12.817], [4.673, 9.159, 12.505], [5.146, 4.962, 11.209], [6.685, 4.644, 9.14], [0.854, 7.152, 8.819], [9.055, 3.614, 11.199], [7.365, 2.613, 7.493], [2.183, 5.538, 12.201], [4.688, 10.034, 7.835], [3.628, 8.966, 10.049], [5.195, 5.87, 14.079], [0.818, 8.456, 9.83], [1.277, 1.413, 16.184], [10.065, 7.369, 7.816], [2.804, 2.816, 5.215], [7.881, 3.848, 8.411], [5.469, 0.19, 10.105], [6.522, 1.106, 10.851], [1.689, 9.894, 7.226], [1.978, 3.761, 7.492], [7.657, 4.268, 11.68], [7.133, 8.692, 11.992], [3.549, 8.567, 5.946], [7.71, 10.076, 7.883], [3.414, 9.499, 11.57], [0.785, 5.789, 11.438], [2.926, 2.761, 8.361], [8.186, 3.61, 5.196], [1.425, 3.113, 6.107], [6.097, 8.287, 9.444], [7.337, 8.133, 10.499], [9.12, 2.13, 11.873], [6.182, 9.641, 12.884], [10.304, 4.509, 11.667], [3.683, 3.086, 12.34], [0.639, 8.677, 11.434], [9.304, 6.249, 5.453], [7.235, 2.443, 5.871], [7.643, 9.903, 6.272], [7.726, 0.898, 5.58], [8.937, 3.424, 9.588], [10.588, 7.202, 11.938], [0.268, 4.088, 5.536], [0.856, 7.983, 5.638], [8.707, 4.444, 23.551], [9.811, 7.888, 19.965], [2.163, 2.692, 23.175], [2.853, 2.89, 17.432], [8.705, 0.945, 23.547], [0.691, 9.693, 21.79], [10.078, 7.942, 22.076], [4.572, 0.811, 19.92], [5.827, 2.558, 10.75], [0.689, 2.694, 21.788], [4.889, 9.43, 15.836], [10.741, 7.696, 16.055], [2.125, 4.483, 19.228], [3.414, 9.699, 21.592], [4.555, 7.831, 19.837], [2.164, 9.692, 23.178], [2.164, 6.191, 23.171], [7.414, 6.192, 23.179], [1.784, 9.525, 17.879], [5.722, 0.765, 18.29], [4.83, 7.944, 22.074], [3.117, 9.603, 19.465], [3.458, 7.944, 23.544], [8.401, 9.793, 19.434], [8.378, 6.197, 19.537], [6.961, 9.703, 17.911], [7.41, 2.692, 23.176], [9.385, -0.018, 14.135], [8.867, 2.734, 19.458], [2.338, 4.758, 16.758], [1.015, 0.943, 23.604], [9.754, 2.317, 17.647], [3.458, 4.442, 23.542], [10.077, 0.942, 22.076], [0.644, 0.716, 18.048], [6.266, 7.946, 23.604], [5.94, 2.691, 21.786], [4.511, 9.481, 17.998], [7.436, 1.212, 19.345], [9.95, 0.952, 19.909], [3.499, 5.056, 13.664], [3.416, 6.194, 21.588], [4.17, 5.433, 17.693], [5.942, 6.194, 21.789], [4.825, 0.942, 22.076], [1.017, 4.445, 23.601], [9.44, 6.465, 17.891], [8.665, 9.693, 21.593], [7.413, 9.693, 23.176], [10.076, 4.443, 22.076], [8.708, 7.942, 23.549], [3.304, 2.843, 19.414], [1.017, 7.94, 23.602], [3.15, 6.223, 19.481], [0.457, 7.941, 18.278], [7.428, 4.112, 19.014], [5.697, 7.641, 16.495], [3.146, 8.922, 15.276], [6.494, 6.224, 18.593], [8.664, 6.193, 21.593], [0.692, 6.192, 21.782], [6.265, 4.442, 23.601], [3.119, 3.666, 15.091], [1.972, 7.895, 19.802], [4.829, 4.442, 22.072], [6.264, 0.942, 23.602], [3.411, 2.688, 21.589], [3.456, 0.944, 23.552], [9.714, 4.5, 20.0], [8.662, 2.696, 21.592], [2.138, 1.077, 19.369], [5.944, 9.694, 21.783], [10.095, 1.126, 13.095], [6.303, 9.508, 14.457], [4.768, 0.931, 16.468], [2.506, 6.047, 15.079], [3.639, 1.1, 14.177], [5.229, 2.788, 18.313], [10.454, 2.778, 15.976], [2.015, 7.667, 15.744], [7.368, 8.074, 19.753], [8.175, 6.167, 15.102], [1.394, 1.704, 12.983], [6.54, 0.668, 12.407], [5.954, 8.067, 18.432], [6.411, 6.276, 15.37], [6.295, 4.548, 16.405], [2.042, 6.678, 17.603], [9.842, 2.522, 14.324], [10.842, 4.594, 16.229], [9.656, 6.164, 16.055], [4.624, 4.54, 19.967], [3.197, 1.862, 15.818], [9.788, 9.672, 17.994], [5.801, 4.551, 18.094]]}, "run_times": ["melt and quench of 2 cells with the learned potential PET-MAD, 64 runs (167 atoms): 2,090 to 6,713 s each on 4 vCPUs (AMD EPYC, Intel Xeon).", "r²SCAN relaxation, 127 runs (167 atoms): 114 to 1,337 s each on 16 vCPUs (AMD EPYC, Intel Xeon).", "HSE06 single point, 4 runs (167 atoms): 432 to 1,443 s each on 16 vCPUs (AMD EPYC, Intel Xeon)."]}